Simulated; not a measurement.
{"formula": "BaSrMn2O6", "space_group": "P6_3/mmc", "property": "electronic permittivity and Born charges", "method": {"name": "HSE06 perturbation theory, with the ions held, on the structure from r²SCAN+U (U = 1.7 eV on Mn), in its magnetic order", "program": "dft", "known_error": "In our tests of HSE06 on 15 magnetic insulators, beside four in which it gave no value or didn't finish, the electronic permittivity was typically 6% from the measured one, and no crystal's mean error was much over 10%, except in two compounds of Eu, whose values were 20 and 51% too high."}, "notes": ["The indices and the reflectance, at normal incidence, hold well below the gap and above the vibrations, and the polarisability is by Clausius and Mossotti's relation. A single permittivity is a mean over directions, and the single index and the reflectance follow from the mean electronic permittivity. The principal indices are listed lowest first, and the birefringence is their spread.", "Tensors have x along a and y in the plane of a and b, and a Born tensor is that of the atom at its site's listed position, with a row for each direction of the field. An element's sites are numbered in the structure's order.", "The structure's stability wasn't tested in HSE06.", "The remaining notes are on the crystal's structure and ground state.", "In our tests on oxides, the gap in r²SCAN with a U missed measured ones by 0.5 eV on average, and was about as often too wide as too narrow.", "r²SCAN+U can choose the wrong magnetic order, or give one to a crystal that really has none."], "values": {"electronic_permittivity": 5.41, "refractive_index": 2.33, "principal_refractive_indices": [2.23, 2.23, 2.507], "birefringence": 0.276, "reflectance_below_the_gap": 0.159, "electronic_polarisability_Å3_per_formula_unit": 17.4, "electronic_permittivity_tensor": [[4.97, 0, 0], [0, 4.97, 0], [0, 0, 6.28]], "born_charges_e": [{"site": "Ba", "mean": 3.11, "tensor": [[3.32, 0, 0], [0, 3.32, 0], [0, 0, 2.67]]}, {"site": "Sr", "mean": 2.54, "tensor": [[2.53, 0, 0], [0, 2.53, 0], [0, 0, 2.56]]}, {"site": "Mn", "mean": 4.73, "tensor": [[4.03, 0, 0], [0, 4.03, 0], [0, 0, 6.12]]}, {"site": "O1", "mean": -2.87, "tensor": [[-1.54, 0, 0], [0, -4.08, -1.75], [0, -2.32, -2.99]]}, {"site": "O2", "mean": -2.16, "tensor": [[-1.2, 0, 0], [0, -2.45, 0], [0, 0, -2.83]]}]}, "structure": {"cell": {"a": 5.566, "c": 9.108}, "sites": [["Ba", "2a", 0, 0, 0], ["Sr", "2c", "1/3", "2/3", 0.25], ["Mn", "4f", "1/3", "2/3", 0.6122], ["O", "6g", 0.5, 0, 0], ["O", "6h", 0.8146, 0.6292, 0.25]], "relaxed_in": "r²SCAN+U (U = 1.7 eV on Mn)", "starting_structure": "a calculated one from the Materials Project"}, "ground_state": {"method": "r²SCAN+U", "program": "dft", "energy_above_hull_meV_per_atom": 2, "magnetic_order": "antiferromagnetic"}, "run_times": {"this_property": ["HSE06 single point (20 atoms, 32 k-points, spin-polarised): 55 s on 16 vCPUs (AMD EPYC).", "HSE06 DFPT permittivity and Born charges with their ground state (20 atoms, 32 k-points, further k-points of its own for the field's response, spin-polarised): 6.1 min on 32 vCPUs (Intel Xeon).", "Together these used 3.5 vCPU-hours."]}}